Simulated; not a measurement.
{"formula": "Y5In3", "space_group": "I4/mcm", "property": "magnetic ground state among collinear orders", "method": {"name": "r²SCAN", "program": "dft", "known_error": "On metals with no moment on V to Ni or in an f shell in our tests, it told rightly whether a magnet has a net moment or is an antiferromagnet in 4 of 7, gave moments to 7 of 18 that have no magnetic order, and made weak magnets' moments several times too large. Its competing phases and elements may have used any of our builds. Put on one zero, their energies agreed within 0.13 meV per atom in nine of ten, but about one magnetic run in fifty ended in another state."}, "notes": ["The moments are spins alone, and a site's is that within a sphere whose radius is about 0.4 of its atom's shortest bond.", "A label such as Y1 counts that element's sites, in the structure's order.", "The polarisation is averaged over about 0.1 eV."], "caution": "Some of these results are doubtful; see the notes after them.", "structure": {"cell": {"a": 12.181, "c": 6.164}, "sites": [["Y", "4b", 0, 0.5, 0.25], ["Y", "16k", 0.0828, 0.217, 0], ["In", "4a", 0, 0, 0.25], ["In", "8h", 0.1598, 0.6598, 0]], "relaxed_in": "r²SCAN", "starting_structure": "a calculated one from the Open Quantum Materials Database"}, "values": {"magnetic_order": "ferromagnetic", "kind_of_order_is_decided_in_this_method": false, "net_moment_μB_per_formula_unit": 1.09, "magnetisation_T": 0.055, "site_moments_μB": {"Y1": 0.13, "Y2": 0.1, "In2": -0.05}, "spin_polarisation_at_fermi_level_percent": 53, "list_of_orders": [{"order": "parallel spins", "energy_meV_per_magnetic_atom": 0}, {"order": "no moments", "energy_meV_per_magnetic_atom": 7.3}]}, "ground_state": {"method": "r²SCAN", "program": "dft", "energy_above_hull_meV_per_atom": 0}, "notes_on_the_results": {"notes": ["By their coarse meshes of k-points, the list's energies can be several meV off.", "The magnetic order is undecided, since a rougher run with opposed spins, which are slight within the atomic spheres, ended near or below parallel spins and wasn't followed up. The values are for the lowest of the other states. DFT often gives a metal weak moments that the real one lacks, so this one's may not be real.", "No state is clearly lower than this one, of those found from seven collinear starts. The list's distances and energies, per Y, are from rougher runs with fewer k-points, on the structure relaxed from parallel spins. With the two compared states relaxed and with the full k-points, the best other state lies 4.5 meV per Y higher. One rougher run, whose opposed spins are slight within the atomic spheres, ended 3.3 meV per Y above parallel spins, and isn't counted among the other states. So parallel spins may lead by less or not at all."]}}